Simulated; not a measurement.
{"formula": "GaAlAs2", "space_group": "P-4m2", "property": "a dopant's or impurity's charge states, levels and formation energy", "of": {"defect": "Se on As's site"}, "series": ["Guests on As's site in GaAlAs2 (P-4m2)", "Se on As's site in different crystals"], "results": {"r²SCAN": {"method": {"name": "r²SCAN supercell at one k-point, searched from several starting structures in PBEsol, corrected for its size, and set against HSE06's band edges, with the energies of the states that are stable or nearly so from a larger supercell of 96 atoms at four k-points", "program": "VASP 6.6.1 for the supercells and the alignment of the band edges, and our DFT code for the host's permittivities, gap in HSE06 and competing phases, with our own scripts for the search, the relaxations and the size correction", "known_error": "As it's run here, 16 levels of single donors were 0.12 eV from measured ones on average, or 39% of their mean depth. It gave no value for 4 more, which may be the harder ones. The tests of the method as it's run here weren't blind: the calculation, and our rules for which values count, were refined after results on those cases had been seen, though nothing was fitted to them. With earlier builds and no larger supercell, a blind test missed our pass mark on 20 donors, whose depths were 0.15 eV from measured ones on average (75% of the mean depth). Formation energies were checked only for 8 interstitial 3d metals in Si, and were 0.43 eV (16%) from measured ones on average, and mostly too low.", "formation_energies": "They are VASP's, all lowered by 0.01 eV, which is our DFT code's difference from it on single points at a charge of +1, each with its own elements. That is because VASP's PAW files here are lighter."}, "values": {"host_band_gap_in_HSE06_eV": 1.85, "stable_charges": [1, 0], "transition_levels": [{"charges": "+1/0", "rests_on": "a hydrogen-like model with r²SCAN's band mass", "above_valence_band_eV": 1.83, "below_conduction_band_eV": 0.02, "kind": "shallow donor"}], "formation_energy_with_fermi_level_at_valence_band_top_eV": {"+1": -0.58, "0": 1.25, "-1": 3.19}, "formation_energy_with_fermi_level_in_mid_gap_eV": 0.34, "growth_for_these_energies": {"favours_the_defect": "most", "chemical_potentials_from_elements_at_0_K_eV": {"Se": -1.45, "As": -0.9}, "in_equilibrium_with": ["elemental Ga", "solid GaAs from the Materials Project", "solid AlAs from the Materials Project", "solid Al₂Se₃ from the Materials Project"]}}, "bader_charges": {"method": "Bader's partition of r²SCAN's density in our DFT code, on VASP's structures and spins, in units of e. They are usually much smaller than formal charges.", "by_the_cell's_charge": {"+1": {"guest": -1.23, "atom_that_it_replaces": -1.45, "nearest_neighbours": [{"element": "Ga", "count": 2, "mean_charge": 0.83, "in_the_perfect_crystal": 0.79}, {"element": "Al", "count": 2, "mean_charge": 2.12, "in_the_perfect_crystal": 2.11}]}}}, "second_code": {"method": "Our DFT code repeated the stable states in r²SCAN as single points on VASP's structures and spins, with its own PAW files and its own energies of the elements. It then searched each for a lower electronic state, with the spin free and the atoms held. The structures, the band edges, any change in a larger supercell and any hydrogen-like estimate are taken from the first calculation, so those aren't checked.", "formation_energy_from_the_elements_in_mid_gap": {"VASP_eV": -0.19, "dft_eV": -0.2, "difference_as_percent": -4.7}, "search_by_charge": {"+1": "It found no state more than 0.05 eV lower."}}}, "HSE06": {"method": {"name": "HSE06 supercell at one k-point, with the atoms relaxed from where r²SCAN left them after a search in PBEsol, and corrected for its size, with r²SCAN's changes of energy in a larger supercell of 96 atoms at four k-points", "program": "Our DFT code, after the semilocal runs in VASP 6.6.1, with our own scripts for the search, the relaxations and the size correction", "known_error": "As it's run here, 19 levels of single donors were 0.10 eV from measured ones on average, or 32% of their mean depth. It gave no value for 1 more, which may be the harder ones. The tests of the method as it's run here weren't blind: the calculation, and our rules for which values count, were refined after results on those cases had been seen, though nothing was fitted to them. With an earlier build of VASP, no larger supercell and the atoms held, a blind test missed our pass mark on 20 donors, whose depths were 0.13 eV from measured ones on average (59% of the mean depth)."}, "values": {"host_band_gap_eV": 1.85, "stable_charges": [1, 0], "transition_levels": [{"charges": "+1/0", "rests_on": "a hydrogen-like model with r²SCAN's band mass", "above_valence_band_eV": 1.83, "below_conduction_band_eV": 0.02, "kind": "shallow donor"}]}}, "DD-RSH-CAM": {"method": {"name": "DD-RSH-CAM supercell at one k-point, with the atoms relaxed from where r²SCAN left them after a search in PBEsol, and corrected for its size, with r²SCAN's changes of energy in a larger supercell of 96 atoms at four k-points", "program": "Our DFT code, after the semilocal runs in VASP 6.6.1, with our own scripts for the search, the relaxations and the size correction", "known_error": "As it's run here, 20 levels of single donors were 0.15 eV from measured ones on average, or 50% of their mean depth, and mostly too deep. The tests of the method as it's run here weren't blind: the calculation, and our rules for which values count, were refined after results on those cases had been seen, though nothing was fitted to them. With an earlier build of VASP, no larger supercell and the atoms held, a blind test missed our pass mark on 17 donors, whose depths were 0.19 eV from measured ones on average (79% of the mean depth)."}, "values": {"host_band_gap_eV": 2.01, "stable_charges": [1, 0], "transition_levels": [{"charges": "+1/0", "rests_on": "a hydrogen-like model with r²SCAN's band mass", "above_valence_band_eV": 2.0, "below_conduction_band_eV": 0.02, "kind": "shallow donor"}]}}}, "agreement": "The functionals r²SCAN, HSE06 and DD-RSH-CAM agree that this defect can turn positive (a donor level), and that it is stable at a charge of +1 and 0. A level counts here however deep it is, and needn't dope the crystal. The one level that can be compared is (+1/0): r²SCAN, HSE06 and DD-RSH-CAM make it shallow by the same hydrogen-like model, and differ by 1% of the gap. These results aren't independent: the hybrids start from r²SCAN's structures and spins, or from each other's, and try no other charge, and r²SCAN takes HSE06's band edges.", "formation_energy_from_the_elements_in_mid_gap": {"about": "The guest comes from its element at 0 K, and any atom that it replaces returns to its own, so no compound limits their chemical potentials. The Fermi level is in the middle of HSE06's gap, and each method has its own lowest charge there. The elements have r²SCAN's structures and magnetic orders in each method, but for weak moments and moves worth under 0.05 eV, and any change that r²SCAN found in a larger supercell is added in each. Unless it's noted otherwise, the r²SCAN and rev-vdW-DF2 values are VASP's, shifted by our DFT code's difference from it on single points in r²SCAN. The HSE06 value comes from the same code and supercells as its levels, with no dispersion forces. The rev-vdW-DF2 value comes from single points in VASP on r²SCAN's structures and spins, at each charge within 0.5 eV of the lowest in r²SCAN. HSE06's and rev-vdW-DF2's formation energies haven't been checked against measurements.", "r²SCAN": {"program": "VASP, shifted towards our DFT code", "charge": 1, "energy_eV": -0.2}, "HSE06": {"program": "our DFT code", "charge": 1, "energy_eV": -0.24, "by_charge_with_fermi_level_at_valence_band_top_eV": {"+1": -1.16}}, "rev-vdW-DF2": {"program": "VASP, shifted towards our DFT code", "charge": 1, "energy_eV": -0.18}, "agreement": {"on_the_sign": "they agree", "spread_eV": 0.06, "spread_as_percent_of_the_mean_size": 29}}, "explaining_quantities": {"about": "These are for the first supercell, and the charges that came out stable, except those whose energy is only an estimate. Each functional relaxes from the last one's structure, and stops once it's predicted to gain under 8 meV more (16 in r²SCAN, after its first step), so distances may be a few hundredths of an Å off its own minimum, or still the last one's. One k-point can split bonds that should be equal, by as much as 6% for a soft centre in a narrow gap, and so a splitting of that size doesn't show a real distortion. A guest's move off its site may be false too. Orbitals are Kohn–Sham ones at the supercell's one k-point, which misses the band edges, and count from that functional's own valence-band top with no correction for the cell's charge, so they aren't transition levels. The nearest atoms needn't all be bonded.", "host_band_edges_on_r²SCAN's_structure_with_the_mean_potentials_aligned": {"r²SCAN": {"valence_band_top_eV": 0.0, "conduction_band_bottom_eV": 1.45}, "HSE06": {"valence_band_top_eV": -0.2, "conduction_band_bottom_eV": 1.65}}, "host_static_permittivity_in_r²SCAN_principal_values": [11.8, 11.8, 11.8], "r²SCAN": {"moments_and_shares": "within VASP's atomic spheres", "nearest_atoms_of_the_replaced_atom_Å": {"Al": [2.46, 2.45], "Ga": [2.46, 2.46]}, "by_charge": {"+1": {"no_atom_moved_in_this_functional": true, "nearest_atoms_Å": {"Al": [2.51, 2.52], "Ga": [2.58, 2.58]}, "guest_off_its_site_Å": 0.01, "largest_move_of_a_host_atom_Å": 0.13, "the_cell's_moment_μB": 0, "highest_filled_orbital": {"eV": -0.23, "percent_on_the_guest": 2}, "lowest_empty_orbital": {"eV": 1.96, "percent_on_the_guest": 8}}}}, "HSE06": {"moments_and_shares": "Hirshfeld's and Voronoi's, in our DFT code", "nearest_atoms_of_the_replaced_atom_Å": {"Al": [2.46, 2.45], "Ga": [2.46, 2.46]}, "by_charge": {"+1": {"no_atom_moved_in_this_functional": true, "nearest_atoms_Å": {"Al": [2.51, 2.52], "Ga": [2.58, 2.58]}, "guest_off_its_site_Å": 0.01, "largest_move_of_a_host_atom_Å": 0.13, "the_cell's_moment_μB": 0, "highest_filled_orbital": {"eV": -0.27, "percent_on_the_guest": 1}, "lowest_empty_orbital": {"eV": 2.34, "percent_on_the_guest": 5}}}}, "DD-RSH-CAM": {"moments_and_shares": "Hirshfeld's and Voronoi's, in our DFT code", "nearest_atoms_of_the_replaced_atom_Å": {"Al": [2.45, 2.45], "Ga": [2.46, 2.46]}, "by_charge": {"+1": {"no_atom_moved_in_this_functional": true, "nearest_atoms_Å": {"Al": [2.51, 2.52], "Ga": [2.59, 2.59]}, "guest_off_its_site_Å": 0.01, "largest_move_of_a_host_atom_Å": 0.13, "the_cell's_moment_μB": 0, "highest_filled_orbital": {"eV": -0.26, "percent_on_the_guest": 1}, "lowest_empty_orbital": {"eV": 2.43, "percent_on_the_guest": 5}}}}}, "structure": {"host": {"relaxed_in": "r²SCAN", "relaxed_by": "our DFT code", "cell": {"a": 4.014, "c": 5.669}, "sites": [["Ga", "1a", 0, 0, 0], ["Al", "1c", 0.5, 0.5, 0.5], ["As", "2g", 0, 0.5, 0.2507]], "starting_structure": "an ordered model of a disordered alloy, made by putting other elements into a structure from the Materials Project or the Crystallography Open Database and relaxing it with the learned potential PET-OMat"}, "defect_in_r²SCAN": {"supercell_vectors_Å": [[-4.014, -8.028, -5.669], [4.014, -8.028, 5.669], [-8.028, 4.014, 5.669]], "the_16_nearest_atoms_from_the_guest_by_charge_Å": {"+1": [["Al", -2.05, 0.0, 1.46], ["Al", 2.05, 0.0, 1.46], ["Ga", 0.0, -2.11, -1.49], ["Ga", 0.0, 2.12, -1.48], ["As", -1.99, -2.01, 2.83], ["As", -4.0, 0.01, -0.01], ["As", 4.0, 0.0, -0.01], ["As", 1.99, -2.02, 2.83], ["As", -2.0, 2.02, 2.83], ["As", 1.99, 2.02, 2.83], ["As", 2.02, 2.0, -2.84], ["As", 2.03, -1.99, -2.84], ["As", -2.03, -1.99, -2.84], ["As", -2.03, 2.0, -2.84], ["As", -0.01, -4.03, 0.02], ["As", 0.0, 4.03, 0.03]]}}}, "notes": {"on all the methods": ["Charges from +1 to −1 were calculated, in a supercell of 48 atoms whose images lie 10.6 Å apart. There, at one mean-value k-point, away from Γ, VASP relaxed 44 defect structures with PBEsol, and then, with r²SCAN, the best at each charge that the defect held. A relaxation stops, often at its first step in the second functional, once it is predicted to gain under 4 meV more in the first or 8 meV in the second (16 after its first step), and that gain is counted. One that runs out of steps may have up to 50 meV left. The size correction (after Kumagai and Oba) uses a static permittivity of 11.8. Of the structures in PBEsol, 28 began from random distortions, at charges of +1, 0 and −1, and one of these came to no usable end. Where PBEsol left other forms near the best there, the lowest few were relaxed in r²SCAN too. Last, three in PBEsol began from the best structure of a nearby charge. That stage found no clearly lower state that is counted.", "Only the nearest neighbours are listed, so longer bonds may be left out.", "Every value leaves out spin–orbit coupling, which in r²SCAN narrows the host's gap by 0.10 eV (7%).", "The host was relaxed with its symmetry kept. On a coarser k-mesh that both codes took, VASP's gap with the supercell's PAW files differs from our DFT code's in HSE06 by −0.003 eV (−0.2%), and in DD-RSH-CAM by −0.003 eV (−0.2%).", "DD-RSH-CAM's share of exact exchange comes from the electronic permittivity in r²SCAN, and wasn't made self-consistent. Fitted to the screening in the random-phase approximation on r²SCAN's bands, its inverse range is 1.20 Å⁻¹.", "The search can still miss a lower structure. In 91 settled defects of a random sample, twelve further random starting structures at each charge that they held lowered the least energy at some Fermi level by over 0.1 eV in 11, in r²SCAN's first supercell. The median of those falls was 0.4 eV (17% of the gap), and the largest 1.9 eV. Counting unstable charges too, 27 of 424 states fell by over 0.1 eV. This record's values include no such further random structures.", "To scale any error here, 0.1 eV is 5.4% of this crystal's gap in HSE06. The tests and other runs of ours that the methods' notes cite mostly used earlier builds of the programs."], "on r²SCAN": ["Aligned by the mean electrostatic potential, HSE06's valence-band top lies 0.20 eV below r²SCAN's, and its conduction-band bottom 0.19 eV above r²SCAN's, whose gap is 1.45 eV with the supercell's settings. Unless it is said below, a deep level stays put while those edges move, so its depth changes by that edge's shift.", "With r²SCAN, VASP also relaxed the states that are stable or nearly so in a larger supercell, of 96 atoms whose images lie 13.9 Å apart, and corrected them likewise. That changed their energies by +0.02 eV at +1 and +0.01 eV at −1. In that cell they and the perfect crystal were last relaxed with four k-points in place of one, which by itself changed their energies by up to 0.06 eV. The results include those changes, while the structures are the first cell's. Any other charge takes the change of the nearest one that was repeated. Counting from the valence-band top, the first cell alone gave (+1/0) shallow, about 0.017 eV from the conduction-band bottom by a hydrogen-like model.", "The level (+1/0) is shallow: no deeper state of its electron was found by a search that began in PBEsol, and a hydrogen-like model with a calculated band mass of 0.17 free-electron masses binds it by roughly 0.017 eV. No negative state was found to be stable in the gap (though the crossing (+1/−1) lies only 0.04 eV inside the conduction band).", "At a charge of +1, it has 2 Al at 2.52 Å and 2 Ga at 2.58 Å, where As had 2 Al at 2.45 Å and 2 Ga at 2.46 Å.", "At a charge of −1 it or the atoms near it can rearrange, but the best such structure that was found misses being stable by 0.10 eV where it comes nearest: it has 2 Al at 2.45 Å and 1 Ga at 2.51 Å, where As had 2 Al at 2.45 Å and 2 Ga at 2.46 Å (of which 1 Ga is now 3.92 Å away), and one Ga atom has moved 1.5 Å away from the defect's site.", "These energies put the crystal 4 meV per atom above its competing phases of other formulas, which is within the functional's error, so it is taken as level with them, which narrows the chemical potentials' range or fixes them.", "With the Fermi level less than 0.58 eV above the valence-band top its energy is below zero, so it would form until it had pushed the Fermi level back.", "The chemical potentials rest on energies at 0 K in r²SCAN, by our DFT code, of the elements, the host and any competing phases, each relaxed within its symmetry and searched for lower magnetic states in small cells. Those phases were picked from lists of known and predicted crystals by earlier calculations and learned potentials' estimates, so one may have been missed. Unmeasured cells that seem to be only the host with a little of the guest weren't counted."], "on HSE06": ["Our DFT code then relaxed the perfect cell and three of the defect's structures in HSE06, on the same lattice. The perfect cell's atoms hardly moved. The valence-band top and the gap of 1.85 eV are HSE06's by our DFT code for the crystal's own cell, whose atoms were relaxed likewise, but on a k-mesh and with its symmetry kept. That hardly changed the gap.", "At each structure's end our DFT code searched for a lower electronic state, with the net spin free. The atoms were held in that search, so it can miss a state that is lower only once they have moved. For the states that count it found none more than 0.03 eV lower.", "With r²SCAN, VASP also relaxed the states that are stable or nearly so in a larger supercell, of 96 atoms whose images lie 13.9 Å apart, and corrected them likewise. That changed their energies by +0.02 eV at +1 and +0.01 eV at −1. In that cell they and the perfect crystal were last relaxed with four k-points in place of one, which by itself changed their energies by up to 0.06 eV. HSE06 wasn't run in that cell, and its energies at those charges are given the same changes. Any other charge takes the change of the nearest one that was repeated.", "As the Fermi level rises through the gap, the defect's charge goes from +1 to 0. (+1/0) is shallow: no deeper state of its electron was found, and a hydrogen-like model with a calculated band mass of 0.17 free-electron masses binds it by roughly 0.017 eV. No negative state was found to be stable in the gap (though the crossing (+1/−1) lies only 0.09 eV inside the conduction band).", "Counting from the valence-band top, the study from r²SCAN's energies, in the same gap, has (+1/0) shallow, about 0.017 eV from the conduction-band bottom by a hydrogen-like model.", "At a charge of +1, it has 2 Al at 2.52 Å and 2 Ga at 2.58 Å, where As had 2 Al at 2.45 Å and 2 Ga at 2.46 Å.", "At a charge of −1 it can rearrange, but the best such structure that was found misses being stable by 0.20 eV where it comes nearest: it has 2 Al at 2.45 Å and 1 Ga at 2.51 Å, where As had 2 Al at 2.45 Å and 2 Ga at 2.46 Å (of which 1 Ga is now 3.85 Å away), and one Ga atom has moved 1.4 Å away from the defect's site.", "The defect's own relaxation in HSE06 gained 0.00 eV at +1, 0.00 eV at 0 and 0.01 eV at −1.", "A shallow level's depth isn't the hybrid's own, since the model takes the mass and permittivity that the study in r²SCAN used."], "on DD-RSH-CAM": ["Our DFT code then relaxed the perfect cell and three of the defect's structures in DD-RSH-CAM, on the same lattice. The perfect cell's atoms moved by up to 0.01 Å, which gained 0.01 eV, and the defect's structures were given the same moves beforehand. The valence-band top and the gap of 2.01 eV are DD-RSH-CAM's by our DFT code for the crystal's own cell, whose atoms were relaxed likewise, but on a k-mesh and with its symmetry kept. That narrowed the gap by 0.01 eV. DD-RSH-CAM's share of exact exchange falls from 100% at short range to 10% at long range, which is the inverse of the crystal's electronic permittivity, and is half way between at 0.4 Å.", "At each structure's end our DFT code searched for a lower electronic state, with the net spin free. The atoms were held in that search, so it can miss a state that is lower only once they have moved. For the states that count it found none more than 0.03 eV lower.", "With r²SCAN, VASP also relaxed the states that are stable or nearly so in a larger supercell, of 96 atoms whose images lie 13.9 Å apart, and corrected them likewise. That changed their energies by +0.02 eV at +1 and +0.01 eV at −1. In that cell they and the perfect crystal were last relaxed with four k-points in place of one, which by itself changed their energies by up to 0.06 eV. DD-RSH-CAM wasn't run in that cell, and its energies at those charges are given the same changes. Any other charge takes the change of the nearest one that was repeated.", "As the Fermi level rises through the gap, the defect's charge goes from +1 to 0. (+1/0) is shallow: no deeper state of its electron was found, and a hydrogen-like model with a calculated band mass of 0.17 free-electron masses binds it by roughly 0.017 eV. No negative state was found to be stable in the gap (though −1 misses by under 0.01 eV).", "Counting from the valence-band top, the study from r²SCAN's energies, in HSE06's gap of 1.8 eV, has (+1/0) shallow, about 0.017 eV from the conduction-band bottom by a hydrogen-like model.", "At a charge of +1, it has 2 Al at 2.51 Å and 2 Ga at 2.59 Å, where As had 2 Al at 2.45 Å and 2 Ga at 2.46 Å.", "At a charge of −1 it can rearrange, but the best such structure that was found misses being stable by 0.00 eV where it comes nearest: it has 2 Al at 2.45 Å and 1 Ga at 2.51 Å, where As had 2 Al at 2.45 Å and 2 Ga at 2.46 Å (of which 1 Ga is now 3.82 Å away), and one Ga atom has moved 1.4 Å away from the defect's site.", "The defect's own relaxation in DD-RSH-CAM gained 0.00 eV at +1, 0.00 eV at 0 and 0.02 eV at −1.", "A shallow level's depth isn't the hybrid's own, since the model takes the mass and permittivity that the study in r²SCAN used."]}, "run_times": ["HSE06 single point, with a search for lower states, in our DFT code (48 atoms): 100 s on 8 vCPUs (AMD EPYC).", "HSE06 relaxation, with a search for lower states, in our DFT code, 4 runs (48 atoms): 65 to 287 s each on 8 vCPUs (AMD EPYC, Intel Xeon).", "HSE06 band edges of the host in our DFT code (4 atoms): 5 s on 16 vCPUs (AMD EPYC).", "HSE06 relaxation of the host's own cell in our DFT code (4 atoms): 9 s on 8 vCPUs (AMD EPYC).", "HSE06 band edges of the host in our DFT code (4 atoms): 15 s on 8 vCPUs (Intel Xeon).", "DD-RSH-CAM single point, with a search for lower states, in our DFT code (48 atoms): 183 s on 8 vCPUs (AMD EPYC).", "DD-RSH-CAM relaxation, with a search for lower states, in our DFT code, 4 runs (48 atoms): 120 to 438 s each on 8 vCPUs (AMD EPYC, Intel Xeon).", "DD-RSH-CAM band edges of the host in our DFT code (4 atoms): 6 s on 16 vCPUs (AMD EPYC).", "DD-RSH-CAM relaxation of the host's own cell in our DFT code (4 atoms): 11 s on 8 vCPUs (AMD EPYC).", "DD-RSH-CAM band edges of the host in our DFT code (4 atoms): 22 s on 8 vCPUs (Intel Xeon).", "HSE06 single point of a reference in our DFT code, 2 runs (2 to 3 atoms): 17 to 28 s each on 8 vCPUs (AMD EPYC).", "r²SCAN single point, with a search for lower states, in our DFT code, 2 runs (48 atoms): 37 to 46 s each on 8 vCPUs (AMD EPYC).", "r²SCAN single point of a reference in our DFT code, 2 runs (2 to 3 atoms): 3 to 5 s each on 8 vCPUs (AMD EPYC)."]}